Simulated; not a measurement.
{"series": "the reactions of one bond (at Si104–O144, one of the stack's own Si–O bonds) in a stack of SiO₂ on strained Si₀.₅Ge₀.₅(001), by the reagent", "what_changes": "the reagent", "about": "These values are gathered from the members' own records, and the series may have further members that aren't given here. A pair of members is compared in the methods that have both. The methods disagree on it if two put it in opposite orders, each by more than any stated margin, and it's otherwise too close to tell if one is within that margin. Signs are counted likewise. A percentage is null where the mean size is within the margin. Agreement between methods doesn't show that they're right.", "quantities": [{"quantity": "the barrier from the start, in eV", "methods_and_checks": ["Plane-wave PAW DFT, with waves that fade out about a cutoff of 510 eV and end at 561, the one k-point (¼, ¼, ¼) and 0.01 eV of Gaussian smearing. A learned potential proposed each route, and r²SCAN and HSE06 each relaxed its ends and its elastic band, unless a member's note says otherwise. The other hybrids are single points on HSE06's path, and the other functionals on r²SCAN's. Each member has its own lowest route, so the partner atoms can differ, as well as what the series changes. A route has a start and an end. Each is this route's own local minimum, with the reactants or the products side by side, and their lowest form can lie well under it. Against 10 measured activation energies of H₂'s reaction with dangling bonds and of the H's loss, with zero-point terms, HSE06 was 0.35 eV off on average (16% of their size). That missed our marks, but beat predicting no change between like cases. The others' mean misses were: HISS 0.36 eV (17%), r²SCAN 0.39 eV (18%). At the Si and Ge of a channel, its barriers counted from H₂ in the gas were on average 0.33 eV too low (21%), and its energies to free an H atom 0.48 eV too high (18%). Some of the measured barriers count from H₂ dissolved in the oxide, which could move that first error by 0.1 eV (6%) either way. Those are all in Si, SiGe, SiC or SiO₂, and no other material's, passivant's or step's energy was checked. On SiO₂ on strained Si₀.₅Ge₀.₅(001): The disorder of so small a cell leaves a built-in field of about 0.5 V/nm in the film, in HSE06, which shifts its levels with depth."], "members": [{"member": "HF", "note": "The step is Si–O + HF → Si–F + H–O.", "HSE06": 1.0, "HISS": 1.06, "r²SCAN": 1.02, "r²SCAN+rVV10": 1.03, "RPBE": 0.93}, {"member": "H₂", "note": "The step is Si–O + H₂ → Si–H + H–O. In r²SCAN another route's start, with the reactants placed otherwise, lies 0.16 eV under this one's, so the barrier from there is that much higher.", "HSE06": 2.24, "HISS": 2.42, "r²SCAN": 2.33, "r²SCAN+rVV10": 2.33, "RPBE": 2.2}, {"member": "H₂O", "note": "The step is Si–O + H₂O → Si–OH + H–O.", "HSE06": 1.58, "HISS": 1.72, "r²SCAN": 1.62, "r²SCAN+rVV10": 1.62, "RPBE": 1.5}, {"member": "NH₃", "note": "The step is Si–O + NH₃ → Si–NH₂ + H–O. In HSE06 and r²SCAN the step between the relaxed ends differs from its name, as Si125–N209 also breaks. In r²SCAN the path passes a well of at least 0.33 eV, so it is more than one step, and only one of its tops was climbed.", "HSE06": 1.68, "HISS": 1.76, "r²SCAN": 1.76, "r²SCAN+rVV10": 1.77, "RPBE": 1.7}], "agreement": {"margin": 0.05, "all methods": {"on_each_member's_sign": {"agree": 4, "disagree": 0}, "on_each_pair's_order": {"agree": 5, "disagree": 0, "too_close_to_tell": 1}}, "HISS against HSE06": {"on_each_member's_sign": {"agree": 4, "disagree": 0}, "on_each_pair's_order": {"agree": 5, "disagree": 0, "too_close_to_tell": 1}, "mean_difference": 0.115, "mean_absolute_difference_as_percent_of_the_mean_size": 7.1, "mean_absolute_difference_in_changes_between_members_as_percent_of_their_mean_size": 11.0}, "r²SCAN against HSE06": {"on_each_member's_sign": {"agree": 4, "disagree": 0}, "on_each_pair's_order": {"agree": 6, "disagree": 0}, "mean_difference": 0.0575, "mean_absolute_difference_as_percent_of_the_mean_size": 3.5, "mean_absolute_difference_in_changes_between_members_as_percent_of_their_mean_size": 6.5}, "r²SCAN+rVV10 against HSE06": {"on_each_member's_sign": {"agree": 4, "disagree": 0}, "on_each_pair's_order": {"agree": 6, "disagree": 0}, "mean_difference": 0.0625, "mean_absolute_difference_as_percent_of_the_mean_size": 3.8, "mean_absolute_difference_in_changes_between_members_as_percent_of_their_mean_size": 6.0}, "RPBE against HSE06": {"on_each_member's_sign": {"agree": 4, "disagree": 0}, "on_each_pair's_order": {"agree": 6, "disagree": 0}, "mean_difference": -0.0425, "mean_absolute_difference_as_percent_of_the_mean_size": 3.2, "mean_absolute_difference_in_changes_between_members_as_percent_of_their_mean_size": 8.6}}}, {"quantity": "the reverse barrier, in eV", "methods_and_checks": ["Plane-wave PAW DFT, with waves that fade out about a cutoff of 510 eV and end at 561, the one k-point (¼, ¼, ¼) and 0.01 eV of Gaussian smearing. A learned potential proposed each route, and r²SCAN and HSE06 each relaxed its ends and its elastic band, unless a member's note says otherwise. The other hybrids are single points on HSE06's path, and the other functionals on r²SCAN's. Each member has its own lowest route, so the partner atoms can differ, as well as what the series changes. A route has a start and an end. Each is this route's own local minimum, with the reactants or the products side by side, and their lowest form can lie well under it. Against 10 measured activation energies of H₂'s reaction with dangling bonds and of the H's loss, with zero-point terms, HSE06 was 0.35 eV off on average (16% of their size). That missed our marks, but beat predicting no change between like cases. The others' mean misses were: HISS 0.36 eV (17%), r²SCAN 0.39 eV (18%). At the Si and Ge of a channel, its barriers counted from H₂ in the gas were on average 0.33 eV too low (21%), and its energies to free an H atom 0.48 eV too high (18%). Some of the measured barriers count from H₂ dissolved in the oxide, which could move that first error by 0.1 eV (6%) either way. Those are all in Si, SiGe, SiC or SiO₂, and no other material's, passivant's or step's energy was checked. On SiO₂ on strained Si₀.₅Ge₀.₅(001): The disorder of so small a cell leaves a built-in field of about 0.5 V/nm in the film, in HSE06, which shifts its levels with depth."], "members": [{"member": "HF", "note": "The step is Si–O + HF → Si–F + H–O.", "HSE06": 0.47, "HISS": 0.53, "r²SCAN": 0.42, "r²SCAN+rVV10": 0.41, "RPBE": 0.32}, {"member": "H₂", "note": "The step is Si–O + H₂ → Si–H + H–O. In r²SCAN another route's start, with the reactants placed otherwise, lies 0.16 eV under this one's, so the barrier from there is that much higher.", "HSE06": 0.75, "HISS": 0.86, "r²SCAN": 0.67, "r²SCAN+rVV10": 0.67, "RPBE": 0.62}, {"member": "H₂O", "note": "The step is Si–O + H₂O → Si–OH + H–O.", "HSE06": 0.57, "HISS": 0.65, "r²SCAN": 0.55, "r²SCAN+rVV10": 0.55, "RPBE": 0.49}, {"member": "NH₃", "note": "The step is Si–O + NH₃ → Si–NH₂ + H–O. In HSE06 and r²SCAN the step between the relaxed ends differs from its name, as Si125–N209 also breaks. In r²SCAN the path passes a well of at least 0.33 eV, so it is more than one step, and only one of its tops was climbed.", "HSE06": 0.25, "HISS": 0.32, "r²SCAN": 0.25, "r²SCAN+rVV10": 0.26, "RPBE": 0.19}], "agreement": {"margin": 0.05, "all methods": {"on_each_member's_sign": {"agree": 4, "disagree": 0}, "on_each_pair's_order": {"agree": 6, "disagree": 0}}, "HISS against HSE06": {"on_each_member's_sign": {"agree": 4, "disagree": 0}, "on_each_pair's_order": {"agree": 6, "disagree": 0}, "mean_difference": 0.08, "mean_absolute_difference_as_percent_of_the_mean_size": 15.7, "mean_absolute_difference_in_changes_between_members_as_percent_of_their_mean_size": 10.0}, "r²SCAN against HSE06": {"on_each_member's_sign": {"agree": 4, "disagree": 0}, "on_each_pair's_order": {"agree": 6, "disagree": 0}, "mean_difference": -0.0375, "mean_absolute_difference_as_percent_of_the_mean_size": 7.4, "mean_absolute_difference_in_changes_between_members_as_percent_of_their_mean_size": 16.9}, "r²SCAN+rVV10 against HSE06": {"on_each_member's_sign": {"agree": 4, "disagree": 0}, "on_each_pair's_order": {"agree": 6, "disagree": 0}, "mean_difference": -0.0375, "mean_absolute_difference_as_percent_of_the_mean_size": 8.3, "mean_absolute_difference_in_changes_between_members_as_percent_of_their_mean_size": 19.4}, "RPBE against HSE06": {"on_each_member's_sign": {"agree": 4, "disagree": 0}, "on_each_pair's_order": {"agree": 6, "disagree": 0}, "mean_difference": -0.105, "mean_absolute_difference_as_percent_of_the_mean_size": 20.6, "mean_absolute_difference_in_changes_between_members_as_percent_of_their_mean_size": 20.0}}}, {"quantity": "the reaction energy, in eV", "methods_and_checks": ["Plane-wave PAW DFT, with waves that fade out about a cutoff of 510 eV and end at 561, the one k-point (¼, ¼, ¼) and 0.01 eV of Gaussian smearing. A learned potential proposed each route, and r²SCAN and HSE06 each relaxed its ends and its elastic band, unless a member's note says otherwise. The other hybrids are single points on HSE06's path, and the other functionals on r²SCAN's. Each member has its own lowest route, so the partner atoms can differ, as well as what the series changes. A route has a start and an end. Each is this route's own local minimum, with the reactants or the products side by side, and their lowest form can lie well under it. Against 10 measured activation energies of H₂'s reaction with dangling bonds and of the H's loss, with zero-point terms, HSE06 was 0.35 eV off on average (16% of their size). That missed our marks, but beat predicting no change between like cases. The others' mean misses were: HISS 0.36 eV (17%), r²SCAN 0.39 eV (18%). At the Si and Ge of a channel, its barriers counted from H₂ in the gas were on average 0.33 eV too low (21%), and its energies to free an H atom 0.48 eV too high (18%). Some of the measured barriers count from H₂ dissolved in the oxide, which could move that first error by 0.1 eV (6%) either way. Those are all in Si, SiGe, SiC or SiO₂, and no other material's, passivant's or step's energy was checked. On SiO₂ on strained Si₀.₅Ge₀.₅(001): The disorder of so small a cell leaves a built-in field of about 0.5 V/nm in the film, in HSE06, which shifts its levels with depth."], "members": [{"member": "HF", "note": "The step is Si–O + HF → Si–F + H–O.", "HSE06": 0.52, "HISS": 0.53, "r²SCAN": 0.6, "r²SCAN+rVV10": 0.61, "RPBE": 0.61}, {"member": "H₂", "note": "The step is Si–O + H₂ → Si–H + H–O. In r²SCAN another route's start, with the reactants placed otherwise, lies 0.16 eV under this one's, so the barrier from there is that much higher.", "HSE06": 1.49, "HISS": 1.56, "r²SCAN": 1.66, "r²SCAN+rVV10": 1.66, "RPBE": 1.58}, {"member": "H₂O", "note": "The step is Si–O + H₂O → Si–OH + H–O.", "HSE06": 1.0, "HISS": 1.06, "r²SCAN": 1.08, "r²SCAN+rVV10": 1.08, "RPBE": 1.02}, {"member": "NH₃", "note": "The step is Si–O + NH₃ → Si–NH₂ + H–O. In HSE06 and r²SCAN the step between the relaxed ends differs from its name, as Si125–N209 also breaks. In r²SCAN the path passes a well of at least 0.33 eV, so it is more than one step, and only one of its tops was climbed.", "HSE06": 1.43, "HISS": 1.44, "r²SCAN": 1.52, "r²SCAN+rVV10": 1.51, "RPBE": 1.51}], "agreement": {"margin": 0.05, "all methods": {"on_each_member's_sign": {"agree": 4, "disagree": 0}, "on_each_pair's_order": {"agree": 6, "disagree": 0}}, "HISS against HSE06": {"on_each_member's_sign": {"agree": 4, "disagree": 0}, "on_each_pair's_order": {"agree": 6, "disagree": 0}, "mean_difference": 0.0375, "mean_absolute_difference_as_percent_of_the_mean_size": 3.4, "mean_absolute_difference_in_changes_between_members_as_percent_of_their_mean_size": 6.9}, "r²SCAN against HSE06": {"on_each_member's_sign": {"agree": 4, "disagree": 0}, "on_each_pair's_order": {"agree": 6, "disagree": 0}, "mean_difference": 0.105, "mean_absolute_difference_as_percent_of_the_mean_size": 9.5, "mean_absolute_difference_in_changes_between_members_as_percent_of_their_mean_size": 8.4}, "r²SCAN+rVV10 against HSE06": {"on_each_member's_sign": {"agree": 4, "disagree": 0}, "on_each_pair's_order": {"agree": 6, "disagree": 0}, "mean_difference": 0.105, "mean_absolute_difference_as_percent_of_the_mean_size": 9.5, "mean_absolute_difference_in_changes_between_members_as_percent_of_their_mean_size": 8.4}, "RPBE against HSE06": {"on_each_member's_sign": {"agree": 4, "disagree": 0}, "on_each_pair's_order": {"agree": 6, "disagree": 0}, "mean_difference": 0.07, "mean_absolute_difference_as_percent_of_the_mean_size": 6.3, "mean_absolute_difference_in_changes_between_members_as_percent_of_their_mean_size": 6.6}}}, {"quantity": "the top's height over the separated reactants, with the site neutral, any molecule in the gas and any carrier at the band edge of Si₀.₅Ge₀.₅, in eV", "methods_and_checks": ["Plane-wave PAW DFT, with waves that fade out about a cutoff of 510 eV and end at 561, the one k-point (¼, ¼, ¼) and 0.01 eV of Gaussian smearing. A learned potential proposed each route, and r²SCAN and HSE06 each relaxed its ends and its elastic band, unless a member's note says otherwise. The other hybrids are single points on HSE06's path, and the other functionals on r²SCAN's. Each member has its own lowest route, so the partner atoms can differ, as well as what the series changes. A route has a start and an end. Each is this route's own local minimum, with the reactants or the products side by side, and their lowest form can lie well under it. Against 10 measured activation energies of H₂'s reaction with dangling bonds and of the H's loss, with zero-point terms, HSE06 was 0.35 eV off on average (16% of their size). That missed our marks, but beat predicting no change between like cases. The others' mean misses were: HISS 0.36 eV (17%), r²SCAN 0.39 eV (18%). At the Si and Ge of a channel, its barriers counted from H₂ in the gas were on average 0.33 eV too low (21%), and its energies to free an H atom 0.48 eV too high (18%). Some of the measured barriers count from H₂ dissolved in the oxide, which could move that first error by 0.1 eV (6%) either way. Those are all in Si, SiGe, SiC or SiO₂, and no other material's, passivant's or step's energy was checked. On SiO₂ on strained Si₀.₅Ge₀.₅(001): The disorder of so small a cell leaves a built-in field of about 0.5 V/nm in the film, in HSE06, which shifts its levels with depth."], "members": [{"member": "HF", "note": "The step is Si–O + HF → Si–F + H–O.", "HSE06": 1.24, "HISS": 1.27, "r²SCAN": 1.0, "r²SCAN+rVV10": 0.82, "RPBE": 1.51}, {"member": "H₂", "note": "The step is Si–O + H₂ → Si–H + H–O. In r²SCAN another route's start, with the reactants placed otherwise, lies 0.16 eV under this one's, so the barrier from there is that much higher.", "HSE06": 2.56, "HISS": 2.7, "r²SCAN": 2.56, "r²SCAN+rVV10": 2.45, "RPBE": 2.77}, {"member": "H₂O", "note": "The step is Si–O + H₂O → Si–OH + H–O.", "HSE06": 1.79, "HISS": 1.86, "r²SCAN": 1.57, "r²SCAN+rVV10": 1.34, "RPBE": 2.24}, {"member": "NH₃", "note": "The step is Si–O + NH₃ → Si–NH₂ + H–O. In HSE06 and r²SCAN the step between the relaxed ends differs from its name, as Si125–N209 also breaks. In r²SCAN the path passes a well of at least 0.33 eV, so it is more than one step, and only one of its tops was climbed.", "HSE06": 2.25, "HISS": 2.29, "r²SCAN": 2.07, "r²SCAN+rVV10": 1.8, "RPBE": 2.85}], "agreement": {"margin": 0.05, "all methods": {"on_each_member's_sign": {"agree": 4, "disagree": 0}, "on_each_pair's_order": {"agree": 5, "disagree": 1}}, "HISS against HSE06": {"on_each_member's_sign": {"agree": 4, "disagree": 0}, "on_each_pair's_order": {"agree": 6, "disagree": 0}, "mean_difference": 0.07, "mean_absolute_difference_as_percent_of_the_mean_size": 3.6, "mean_absolute_difference_in_changes_between_members_as_percent_of_their_mean_size": 8.1}, "r²SCAN against HSE06": {"on_each_member's_sign": {"agree": 4, "disagree": 0}, "on_each_pair's_order": {"agree": 6, "disagree": 0}, "mean_difference": -0.16, "mean_absolute_difference_as_percent_of_the_mean_size": 8.2, "mean_absolute_difference_in_changes_between_members_as_percent_of_their_mean_size": 17.2}, "r²SCAN+rVV10 against HSE06": {"on_each_member's_sign": {"agree": 4, "disagree": 0}, "on_each_pair's_order": {"agree": 6, "disagree": 0}, "mean_difference": -0.357, "mean_absolute_difference_as_percent_of_the_mean_size": 18.2, "mean_absolute_difference_in_changes_between_members_as_percent_of_their_mean_size": 23.8}, "RPBE against HSE06": {"on_each_member's_sign": {"agree": 4, "disagree": 0}, "on_each_pair's_order": {"agree": 5, "disagree": 1}, "mean_difference": 0.383, "mean_absolute_difference_as_percent_of_the_mean_size": 19.5, "mean_absolute_difference_in_changes_between_members_as_percent_of_their_mean_size": 30.5}}}]}